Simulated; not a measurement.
{"formula": "Y5Rh4Ir", "space_group": "P4/mmm", "property": "surface energy and work function", "of": {"face": "(0 0 1)", "terminations": ["half a plane of Rh, with Y at 1.68 Å, Rh at 3.39 Å, Y at 5.09 Å, Rh at 6.79 Å, Y at 8.49 Å and Rh at 10.18 Å beneath it as cut", "half a plane of Rh, with Y at 1.73 Å and Ir at 3.43 Å beneath it as cut"]}, "method": {"name": "r²SCAN on a slab", "program": "dft", "known_error": "In our r²SCAN tests on four faces of Fe and Ni, work functions were 0.25 to 1.0 eV too low, and Fe's mean surface energy matched measurement; other magnets' are untested."}, "notes": ["The slab was started in the crystal's magnetic order, and no other was tried at the face.", "The surface stress is rough: in our test on one face of a metal, it went from 0.8 to 1.9 N/m with the mesh and the thickness.", "The cut leaves half of one plane on each side, and a face that ends in a whole plane can have very different values.", "The cut breaks 34.2 Y–Rh (2.95 to 2.97 Å), 21.3 Rh–Rh (3.39 to 3.42 Å), 8.5 Y–Y (3.41 Å) and 4.3 Rh–Ir (3.42 Å) bonds per nm², for the two new faces together.", "The slab's two sides differ, so its energy and stress are their means, and any pair of numbers is in the order of the terminations.", "The slab is bare and stoichiometric. A learned potential (PET-OMat) chose its cut and starting positions, from which r²SCAN relaxed it, with its middle held. A reconstruction may have been missed, and no other thickness was tried.", "The values leave out spin–orbit coupling."], "caution": "The crystal's structure or ground state is in some doubt; see the notes after the results.", "values": {"mean_surface_energy_J_per_m2": 1.64, "work_function_eV": [3.6, 3.59], "mean_tensile_surface_stress_averaged_over_directions_N_per_m": -0.7, "outer_atoms_move_out_from_slab_middle_A": [{"Rh": -0.46}, {"Rh": -0.48}]}, "structure": {"cell": {"a": 3.422, "c": 17.025}, "sites": [["Y", "1a", 0, 0, 0], ["Y", "2g", 0, 0, 0.1999], ["Y", "2g", 0, 0, 0.4004], ["Rh", "2h", 0.5, 0.5, 0.0999], ["Rh", "2h", 0.5, 0.5, 0.2989], ["Ir", "1d", 0.5, 0.5, 0.5]], "relaxed_in": "r²SCAN", "starting_structure": "a calculated one from the Alexandria database", "slab": {"atoms": 20, "thickness_A": 17.0, "surface_cell": {"a": 4.84, "b": 4.84, "gamma": 90.0}}}, "ground_state": {"method": "r²SCAN", "program": "dft", "energy_above_hull_meV_per_atom": 7, "magnetic_order": "ferromagnetic", "kind_of_order_is_decided_in_this_method": false}, "notes_on_the_results": {"notes": ["Another cut of this face gives 1.88 J/m², as the mean of its two sides.", "Another cut of this face gives 1.65 J/m², as the mean of its two sides.", "Another cut of this face gives 1.83 J/m².", "The remaining notes are on the crystal's structure and ground state.", "The magnetic order is undecided, since the lowest states are too close to rank with confidence. DFT often gives a metal weak moments that the real one lacks, so this one's may not be real."]}, "run_times": {"this_property": ["The learned potential PET-OMat, first guess at the structure, which DFT may not use (10 atoms): 16 s on 4 vCPUs (Intel Xeon).", "The learned potential PET-OMat, screening and relaxations of candidate slabs, 3 runs (at most 96 atoms): from 23 s (1 face) to 1.9 min (15 faces) on 16 vCPUs (Intel Xeon), summing to 3.0 min.", "r²SCAN relaxation in a fixed cell, 7 runs (spin-polarised, cell with vacuum): from 24 s (10 atoms, 121 k-points, 3 steps) to 6.4 min (40 atoms, 33 k-points, 5 steps) on 16 vCPUs (Intel Xeon), summing to 13 min.", "r²SCAN single point, 12 runs: from 28 s (10 atoms, 1,024 k-points, spin-polarised) to 5.7 min (40 atoms, 64 k-points, spin-polarised, cell with vacuum) on 16 vCPUs (Intel Xeon), summing to 19 min.", "Together these used 9.2 vCPU-hours.", "These runs were for 6 cuts of its faces together."]}}